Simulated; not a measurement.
{"formula": "NiMnTe3", "space_group": "R-3", "property": "electric field gradients and quadrupole couplings", "method": {"name": "r²SCAN", "program": "our DFT code", "known_error": "In our tests on 74 crystals, none a known magnet or with a U, 83 quadrupole couplings lay typically 10% from the measured ones, but small ones can be far off, and in four salts with nearly degenerate d orbitals Fe's Mössbauer splittings were mostly 1.6 to 3 times too large."}, "notes": ["The gradients are for atoms at rest. Vzz is the tensor's principal value of largest size. A coupling is the size of eQVzz/h, for the isotope's tabulated quadrupole moment Q (Stone, IAEA, INDC(NDS)-0833, 2021).", "Spin–orbit coupling is left out, which can move the gradients at and beside Te. In our tests it moved some heavy elements' by next to nothing, and Bi's in Bi₂Se₃ by over half.", "The gradient at Ni is less sure than the known error says. In our repeats of gradients over 0.3 × 10²¹ V/m² that passed our other checks, our DFT code's and VASP's sizes differed by over a quarter at 17 of 48 sites of Ni and 12 of 44 of Ir, against 4% of all others.", "The gradients are those of the magnetic state, whose order, uneven filling of the orbitals or slight distortion can give a site a gradient or an asymmetry that the structure's symmetry forbids. Where it makes a site's atoms differ, the largest is given. An NQR line leaves out the hyperfine field of that order, which would split it.", "The remaining notes are on the crystal's structure and ground state.", "r²SCAN can give a metal moments that are too large, or that the real one lacks, and can choose the wrong order."], "caution": "Some of these results are doubtful; see the notes after them.", "structure": {"cell": {"a": 6.86, "c": 17.535}, "sites": [["Ni", "6c", 0, 0, 0.1598], ["Mn", "6c", 0, 0, 0.3463], ["Te", "18f", 0.0149, 0.3231, 0.7526]], "relaxed_in": "r²SCAN", "starting_structure": "a calculated one from the Alexandria database"}, "values": {"sites": {"Ni": {"Vzz_1e21_V_per_m2": -0.36, "asymmetry": 0.0, "isotope": "61Ni", "quadrupole_coupling_size_MHz": 1.42, "highest_NQR_line_MHz": 0.708}, "Mn": {"Vzz_1e21_V_per_m2": 0.76, "asymmetry": 0.0, "Vzz_axis": "along c", "isotope": "55Mn", "quadrupole_coupling_size_MHz": 6.07, "highest_NQR_line_MHz": 1.82}, "Te": {"Vzz_1e21_V_per_m2": -22.9, "asymmetry": 0.3}}}, "ground_state": {"method": "r²SCAN", "program": "our DFT code", "energy_above_hull_meV_per_atom": 124, "magnetic_order": "antiferromagnetic", "kind_of_order_is_decided_in_this_method": false}, "notes_on_the_results": {"notes": ["By Löwdin's projections, Mn's d orbitals hold 5.51 electrons, and dxy + dx²−y² − (dxz + dyz)/2 − dz² is 0.00, with z along the axis of Vzz. These counts move charge from anions to cations, so they compare only between sites with like neighbours, and to about 0.03 electron. A positive imbalance makes Vzz more positive, but uneven p orbitals, which aren't counted, often outweigh it.", "At Ni and Te, a coarser mesh of k-points may change the gradient by up to a quarter, or by 0.04 × 10²¹ V/m² where it is small.", "The remaining notes are on the crystal's structure and ground state.", "The magnetic order is undecided, since the lowest states are too close to rank with confidence.", "The Mn ions lie on a symmetry axis and, by a rough count from the net moment, may have their d level partly filled. Uniform strains that split it led to no clearly lower state, but no run started from a Jahn–Teller distortion that alternates from ion to ion. So r²SCAN could have missed a gap that needs such a distortion, or an order of the orbitals or charges."]}, "run_times": {"this_property": ["Our DFT code, r²SCAN single point with electric field gradients, 2 runs (20 atoms, spin-polarised): 55 s (196 k-points) and 1.8 min (500 k-points) on 16 vCPUs (AMD EPYC).", "Our DFT code, r²SCAN single point (20 atoms, 256 k-points, spin-polarised): 71 s on 16 vCPUs (AMD EPYC).", "Together these used 62 vCPU-minutes."]}}